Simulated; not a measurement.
{"formula": "FeTiRuO6", "space_group": "P-31c", "property": "refractive index and optical absorption", "method": {"name": "r²SCAN+U by independent particles, moved to HSE06's gap, without excitons, local fields, phonons or spin–orbit coupling", "program": "dft", "known_error": "We have no test on magnets, and in our tests on 54 other crystals with direct gaps over 1.2 eV, it missed the refractive index measured below the gap by 3% on average."}, "notes": ["In a magnet one shift for all transitions is crude, and those within an ion's own shell, which colour many such crystals, are missing.", "The onsets share the error of HSE06's gap. In our tests on 44 magnetic insulators of 3d metals, HSE06 missed the measured gap, mostly an edge of absorption, by 0.7 eV on average, and was usually too wide.", "The remaining notes are on the crystal's structure and ground state.", "r²SCAN+U can choose the wrong magnetic order, or give one to a crystal that really has none."], "caution": "Some of these results are doubtful; see the notes after them.", "values": {"refractive_index_at_long_wavelengths": 2.77, "electronic_permittivity": 7.69, "refractive_index_at_589_nm": 3.17, "refractive_index_at_589_nm_by_polarisation": {"across c": 3.21, "along c": 3.07}, "birefringence_at_long_wavelengths": 0.155, "birefringence_at_589_nm": 0.141, "abbe_number": null, "onset_of_direct_absorption_at_1_per_μm_eV": 2.46, "onset_above_band_gap_eV": 0.49, "onset_of_direct_absorption_at_10_per_μm_eV": 2.71, "direct_absorption_at_589_nm_per_μm": 0, "efficiency_of_an_ideal_solar_cell_0.5_μm_thick_by_direct_absorption_percent": 10.7}, "structure": {"cell": {"a": 4.961, "c": 8.775}, "sites": [["Fe", "2b", 0, 0, 0], ["Ti", "2c", "1/3", "2/3", 0.25], ["Ru", "2d", "2/3", "1/3", 0.25], ["O", "12i", -0.0012, 0.3397, 0.1294]], "relaxed_in": "r²SCAN+U (U = 2.5 eV on Fe and 1.4 eV on Ti)", "starting_structure": "a calculated one from the Alexandria database"}, "ground_state": {"method": "r²SCAN+U", "program": "dft", "energy_above_hull_meV_per_atom": 46, "magnetic_order": "ferrimagnetic"}, "notes_on_the_results": {"notes": ["Every transition is moved up by 0.94 eV, which makes the least direct gap 2.36 eV, as in HSE06. The band gap in HSE06 is 1.97 eV, and without a phonon or the flip of a spin nothing is absorbed between the two.", "The transition across r²SCAN+U's least direct gap, at M, is weak: its Kane energy 2|p|²/m is 0.16 eV, as a mean over polarisations (0.11 across c and 0.26 along c). The first transition at that point whose mean Kane energy is 1 eV or more lies 0.77 eV higher.", "The polarisations' onsets lie close together: their spread, from where one reaches 1 per μm to where all do, is 0.08 eV.", "Up to 9 eV, the mean ε₂, smoothed by 0.1 eV, has peaks of 12 at 3.1 eV and 6.4 at 6.6 eV.", "The mean index rises by 0.6340 from 656 to 486 nm, for an Abbe number of 3.4, which doesn't count, since the crystal absorbs at or near those wavelengths.", "Sunlight (AM1.5G) offers 15.3 mA/cm² above the band gap of 1.97 eV, of which a film 500 nm thick on a mirror, with no reflection at its front, absorbs 7.1 by direct transitions. With only the radiative loss of a perfect absorber with that gap, a film's efficiency would be 10.7%.", "HSE06 can hold up moments and open a false gap in a compound of a 4d or 5d metal that is really a metal, as many ruthenates and molybdates are.", "The remaining notes are on the crystal's structure and ground state.", "The crystal has moments on Ru, which has no U, and in our tests on such compounds the gap in r²SCAN+U was typically a third of HSE06's.", "The ground state leaves out spin–orbit coupling, which is strong on Ru, and can change or remove the moments, and with them the order and any gap."]}, "run_times": {"this_property": ["HSE06 single point with band energies (18 atoms, 48 k-points, bands at 4 k-points, spin-polarised): 44 s on 16 vCPUs (AMD EPYC).", "r²SCAN+U single point with independent-particle optics (18 atoms, 320 k-points, 158 bands, k·p interpolation between the k-points, spin-polarised): 73 s on 16 vCPUs (AMD EPYC).", "r²SCAN+U single point with independent-particle optics (18 atoms, 320 k-points, 1 k-point for the optics, 53 empty bands, spin-polarised): 32 s on 16 vCPUs (AMD EPYC).", "Together these used 40 vCPU-minutes."]}}